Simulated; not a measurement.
{"formula": "MgZnSe2", "space_group": "P-4m2", "property": "a dopant's or impurity's charge states, levels and formation energy", "of": {"defect": "As on Mg's site"}, "series": ["Guests on Mg's site in MgZnSe2 (P-4m2)", "As on Mg's site in different crystals"], "results": {"r²SCAN+rVV10": {"method": {"name": "r²SCAN+rVV10 supercell at one k-point, searched from several starting structures in PBEsol, corrected for its size, and set against HSE06's band edges, with the energies of the states that are stable or nearly so from a larger supercell of 96 atoms", "program": "VASP 6.6.1 for the supercells and the alignment of the band edges, and our DFT code for the host's permittivities, gap in HSE06 and competing phases, with our own scripts for the search, the relaxations and the size correction", "known_error": "As it's run here, against 16 measured levels of s and p elements on a site (12 in Si or Ge), this method was 0.09 eV off on average, or 7% of the gap (34% at worst), where guessing mid-gap is 31% off. That passed our mark. It gave no value for 2 more. The tests of the method as it's run here weren't blind: the calculation, and our rules for which values count, were refined after results on those cases had been seen, though nothing was fitted to them. Formation energies were checked only for 8 interstitial 3d metals in Si, and were 0.43 eV (16%) from measured ones on average, and mostly too low.", "formation_energies": "They are VASP's, all lowered by 0.01 eV, which is our DFT code's difference from it on single points at a charge of +1, each with its own elements. That is because VASP's PAW files here are lighter."}, "values": {"host_band_gap_in_HSE06_eV": 2.94, "stable_charges": [2, 1, 0, -1], "transition_levels": [{"charges": "+2/+1", "above_valence_band_eV": 0.36, "below_conduction_band_eV": 2.58}, {"charges": "+1/0", "above_valence_band_eV": 1.95, "below_conduction_band_eV": 0.99}, {"charges": "0/-1", "above_valence_band_eV": 2.48, "below_conduction_band_eV": 0.46}], "formation_energy_with_fermi_level_at_valence_band_top_eV": {"+3": -0.39, "+2": -0.54, "+1": -0.18, "0": 1.77, "-1": 4.25}, "formation_energy_with_fermi_level_in_mid_gap_eV": 1.29, "growth_for_these_energies": {"favours_the_defect": "most", "chemical_potentials_from_elements_at_0_K_eV": {"As": 0.0, "Mg": -2.72}, "in_equilibrium_with": ["the phases into which the crystal would decompose, in its place", "elemental As", "solid As₂Se₃ from the Materials Project", "solid MgSe from the Materials Project"]}, "unpaired_electrons": {"+2": 1, "+1": 0, "0": 1, "-1": 0}, "capture_of_a_carrier": {"charge_before": 0, "captures": "hole", "zero_phonon_line_eV": 1.95, "relaxation_energy_eV": 0.96, "mean_phonon_energy_meV": 14, "huang_rhys_factor": 68.7, "classical_barrier_to_nonradiative_capture_eV": 0.26, "emission_peak_if_radiative_eV": 0.99, "emission_width_at_300_K_eV": 0.53}}, "bader_charges": {"method": "Bader's partition of r²SCAN+rVV10's density in our DFT code, on VASP's structures and spins, in units of e. They are usually much smaller than formal charges.", "by_the_cell's_charge": {"+2": {"guest": 0.66, "atom_that_it_replaces": 1.65, "nearest_neighbours": [{"element": "Se", "count": 4, "mean_charge": -0.74, "in_the_perfect_crystal": -1.25}]}, "+1": {"guest": 0.66, "atom_that_it_replaces": 1.65, "nearest_neighbours": [{"element": "Se", "count": 4, "mean_charge": -0.87, "in_the_perfect_crystal": -1.25}]}, "0": {"guest": 0.41, "atom_that_it_replaces": 1.65, "nearest_neighbours": [{"element": "Se", "count": 4, "mean_charge": -0.95, "in_the_perfect_crystal": -1.25}]}, "−1": {"guest": -0.02, "atom_that_it_replaces": 1.65, "nearest_neighbours": [{"element": "Mg", "count": 1, "mean_charge": 1.64, "in_the_perfect_crystal": 1.64}, {"element": "Se", "count": 3, "mean_charge": -0.96, "in_the_perfect_crystal": -1.25}]}}}, "second_code": {"method": "Our DFT code repeated the stable states in r²SCAN+rVV10 as single points on VASP's structures and spins, with its own PAW files and its own energies of the elements. It then searched each for a lower electronic state, with the spin free and the atoms held. The structures, the band edges, any change in a larger supercell and any hydrogen-like estimate are taken from the first calculation, so those aren't checked.", "levels_above_valence_band": {"(+2/+1)": {"VASP_eV": 0.36, "dft_eV": 0.38, "difference_as_percent_of_the_gap": 0.5}, "(+1/0)": {"VASP_eV": 1.95, "dft_eV": 1.96, "difference_as_percent_of_the_gap": 0.2}, "(0/−1)": {"VASP_eV": 2.48, "dft_eV": 2.48, "difference_as_percent_of_the_gap": -0.1}}, "formation_energy_from_the_elements_in_mid_gap": {"VASP_eV": 4.02, "dft_eV": 4.01, "difference_as_percent": -0.3}, "search_by_charge": {"+2": "It found no state more than 0.05 eV lower.", "+1": "It found no state more than 0.05 eV lower.", "0": "It found no state more than 0.05 eV lower.", "−1": "It found no state more than 0.05 eV lower."}}, "g0w0": {"method": "Our DFT code ran G₀W₀ from r²SCAN, without spin–orbit coupling, on the host's own cell, with a k-mesh of 4×4×3, and on the defect's closed shells, with the supercell's 48 sites and one k-point. A closed shell's quasiparticle gives the level with the atoms held, and our own code corrects that for the cell's size, taking its charge as a point. VASP's energy of the relaxation that follows is added where an electron leaves, and subtracted where one arrives. A level that takes several electrons at once is the mean of its steps. These levels weren't converged in the cell's size or checked against measurements, and a d or f level can depend strongly on the functional from which G₀W₀ starts.", "host's_gap_eV": 3.52, "levels": {"(+2/+1)": {"r²SCAN+rVV10's_level_as_percent_of_HSE06's_gap": 12, "G₀W₀'s_level_above_its_valence_band_eV": 0.68, "as_percent_of_its_gap": 19, "steps": [{"from_charge": 1, "to_charge": 2, "G₀W₀'s_level_with_the_atoms_held_eV": 0.33, "r²SCAN+rVV10's_relaxation_energy_eV": 0.3, "change_in_a_larger_supercell_eV": 0.05}]}, "(+1/0)": {"r²SCAN+rVV10's_level_as_percent_of_HSE06's_gap": 66, "G₀W₀'s_level_above_its_valence_band_eV": 2.34, "as_percent_of_its_gap": 66, "steps": [{"from_charge": 1, "to_charge": 0, "G₀W₀'s_level_with_the_atoms_held_eV": 3.28, "r²SCAN+rVV10's_relaxation_energy_eV": 0.97, "change_in_a_larger_supercell_eV": 0.03}]}, "(0/−1)": {"r²SCAN+rVV10's_level_as_percent_of_HSE06's_gap": 84, "G₀W₀'s_level_above_its_valence_band_eV": 2.85, "as_percent_of_its_gap": 81, "steps": [{"from_charge": -1, "to_charge": 0, "G₀W₀'s_level_with_the_atoms_held_eV": 2.33, "r²SCAN+rVV10's_relaxation_energy_eV": 0.5, "change_in_a_larger_supercell_eV": 0.02}]}}}}, "HSE06": {"method": {"name": "HSE06 supercell at one k-point, with the atoms relaxed from where r²SCAN+rVV10 left them after a search in PBEsol, and corrected for its size, with r²SCAN+rVV10's changes of energy in a larger supercell of 96 atoms", "program": "Our DFT code, after the semilocal runs in VASP 6.6.1, with our own scripts for the search, the relaxations and the size correction", "known_error": "As it's run here, against 18 measured levels of s and p elements on a site (13 in Si or Ge), this method was 0.08 eV off on average, or 9% of the gap (36% at worst), and mostly too high, where guessing mid-gap is 32% off. That passed our mark. The tests of the method as it's run here weren't blind: the calculation, and our rules for which values count, were refined after results on those cases had been seen, though nothing was fitted to them."}, "values": {"host_band_gap_eV": 2.94, "stable_charges": [2, 1, 0, -1], "transition_levels": [{"charges": "+2/+1", "above_valence_band_eV": 0.45, "below_conduction_band_eV": 2.49}, {"charges": "+1/0", "above_valence_band_eV": 1.99, "below_conduction_band_eV": 0.95}, {"charges": "0/-1", "above_valence_band_eV": 2.45, "below_conduction_band_eV": 0.49}], "capture_of_a_carrier": {"charge_before": 0, "captures": "hole", "zero_phonon_line_eV": 1.99, "relaxation_energy_eV": 0.99, "mean_phonon_energy_meV": 16, "huang_rhys_factor": 63.0, "classical_barrier_to_nonradiative_capture_eV": 0.25, "emission_peak_if_radiative_eV": 1.0, "emission_width_at_300_K_eV": 0.54}}}, "DD-RSH-CAM": {"method": {"name": "DD-RSH-CAM supercell at one k-point, with the atoms relaxed from where r²SCAN+rVV10 left them after a search in PBEsol, and corrected for its size, with r²SCAN+rVV10's changes of energy in a larger supercell of 96 atoms", "program": "Our DFT code, after the semilocal runs in VASP 6.6.1, with our own scripts for the search, the relaxations and the size correction", "known_error": "As it's run here, against 16 measured levels of s and p elements on a site (13 in Si or Ge), this method was 0.10 eV off on average, or 10% of the gap (42% at worst), and mostly too high, where guessing mid-gap is 31% off. That passed our mark. It gave no value for 2 more. The tests of the method as it's run here weren't blind: the calculation, and our rules for which values count, were refined after results on those cases had been seen, though nothing was fitted to them."}, "values": {"host_band_gap_eV": 3.75, "stable_charges": [3, 2, 1, 0, -1], "transition_levels": [{"charges": "+3/+2", "above_valence_band_eV": 0.46, "below_conduction_band_eV": 3.3}, {"charges": "+2/+1", "above_valence_band_eV": 0.9, "below_conduction_band_eV": 2.85}, {"charges": "+1/0", "above_valence_band_eV": 2.38, "below_conduction_band_eV": 1.37}, {"charges": "0/-1", "above_valence_band_eV": 2.89, "below_conduction_band_eV": 0.86}], "capture_of_a_carrier": {"charge_before": 0, "captures": "hole", "zero_phonon_line_eV": 2.38, "relaxation_energy_eV": 1.04, "mean_phonon_energy_meV": 16, "huang_rhys_factor": 65.1, "classical_barrier_to_nonradiative_capture_eV": 0.43, "emission_peak_if_radiative_eV": 1.34, "emission_width_at_300_K_eV": 0.55}}}}, "agreement": "The functionals r²SCAN+rVV10, HSE06 and DD-RSH-CAM agree that this defect can turn positive (a donor level) or negative (an acceptor level), but not on its charges: in r²SCAN+rVV10 and HSE06 it is stable at a charge of +2, +1, 0 and −1; in DD-RSH-CAM at +3, +2, +1, 0 and −1. A level counts here however deep it is, and needn't dope the crystal. Of the levels that can be compared, (+2/+1) differs most: r²SCAN+rVV10, HSE06 and DD-RSH-CAM put it 12%, 15% and 24% of the way up their gaps, and differ by 12% of the gap. These results aren't independent: the hybrids start from r²SCAN+rVV10's structures and spins, or from each other's, and try no other charge, and r²SCAN+rVV10 takes HSE06's band edges.", "formation_energy_from_the_elements_in_mid_gap": {"about": "The guest comes from its element at 0 K, and any atom that it replaces returns to its own, so no compound limits their chemical potentials. The Fermi level is in the middle of HSE06's gap, and each method has its own lowest charge there. The elements have r²SCAN's structures and magnetic orders in each method, but for weak moments and moves worth under 0.05 eV, and any change that r²SCAN found in a larger supercell is added in each. Unless it's noted otherwise, the r²SCAN and rev-vdW-DF2 values are VASP's, shifted by our DFT code's difference from it on single points in r²SCAN. The HSE06 value comes from the same code and supercells as its levels, with no dispersion forces. The rev-vdW-DF2 value comes from single points in VASP on r²SCAN's structures and spins, at each charge within 0.5 eV of the lowest in r²SCAN. HSE06's and rev-vdW-DF2's formation energies haven't been checked against measurements.", "r²SCAN+rVV10": {"program": "VASP, shifted towards our DFT code", "charge": 1, "energy_eV": 4.01}, "HSE06": {"program": "our DFT code", "charge": 1, "energy_eV": 4.0, "by_charge_with_fermi_level_at_valence_band_top_eV": {"+2": 2.08, "+1": 2.53, "0": 4.52, "−1": 6.97}}, "rev-vdW-DF2": {"program": "VASP, shifted towards our DFT code", "charge": 1, "energy_eV": 3.44}, "agreement": {"on_the_sign": "they agree", "spread_eV": 0.57, "spread_as_percent_of_the_mean_size": 15}}, "explaining_quantities": {"about": "These are for the first supercell, and the charges that came out stable, except those whose energy is only an estimate. Each functional relaxes from the last one's structure, and stops once it's predicted to gain under 8 meV more (16 in r²SCAN, after its first step), so distances may be a few hundredths of an Å off its own minimum, or still the last one's. One k-point can split bonds that should be equal, by as much as 6% for a soft centre in a narrow gap, and so a splitting of that size doesn't show a real distortion. A guest's move off its site may be false too. Orbitals are Kohn–Sham ones at the supercell's one k-point, which misses the band edges, and count from that functional's own valence-band top with no correction for the cell's charge, so they aren't transition levels. The nearest atoms needn't all be bonded.", "host_band_edges_on_r²SCAN+rVV10's_structure_with_the_mean_potentials_aligned": {"r²SCAN+rVV10": {"valence_band_top_eV": 0.0, "conduction_band_bottom_eV": 2.42}, "HSE06": {"valence_band_top_eV": -0.35, "conduction_band_bottom_eV": 2.6}}, "host_static_permittivity_in_r²SCAN_principal_values": [7.8, 8.1, 8.1], "r²SCAN+rVV10": {"moments_and_shares": "within VASP's atomic spheres", "nearest_atoms_of_the_replaced_atom_Å": {"Se": [2.55, 2.55, 2.55, 2.55]}, "by_charge": {"+2": {"no_atom_moved_in_this_functional": true, "nearest_atoms_Å": {"Se": [2.5, 2.51, 2.51, 2.53]}, "guest_off_its_site_Å": 0.01, "largest_move_of_a_host_atom_Å": 0.11, "the_cell's_moment_μB": 1, "moment_on_the_guest_μB": 0.08, "highest_filled_orbital": {"eV": 0.18, "percent_on_the_guest": 16}, "lowest_empty_orbital": {"eV": 0.64, "percent_on_the_guest": 18}}, "+1": {"no_atom_moved_in_this_functional": true, "nearest_atoms_Å": {"Se": [2.58, 2.59, 2.59, 2.61]}, "guest_off_its_site_Å": 0.02, "largest_move_of_a_host_atom_Å": 0.08, "the_cell's_moment_μB": 0, "highest_filled_orbital": {"eV": 0.46, "percent_on_the_guest": 15}, "lowest_empty_orbital": {"eV": 2.51, "percent_on_the_guest": 42}}, "0": {"nearest_atoms_Å": {"Se": [2.58, 2.59, 2.67, 3.09]}, "guest_off_its_site_Å": 0.7, "largest_move_of_a_host_atom_Å": 0.26, "the_cell's_moment_μB": 1, "moment_on_the_guest_μB": 0.34, "highest_filled_orbital": {"eV": 1.14, "percent_on_the_guest": 45}, "lowest_empty_orbital": {"eV": 2.22, "percent_on_the_guest": 54}}, "-1": {"nearest_atoms_Å": {"Se": [2.57, 2.63, 2.72], "Mg": [2.85]}, "guest_off_its_site_Å": 0.91, "largest_move_of_a_host_atom_Å": 0.51, "the_cell's_moment_μB": 0, "highest_filled_orbital": {"eV": 1.74, "percent_on_the_guest": 51}, "lowest_empty_orbital": {"eV": 3.3, "percent_on_the_guest": 38}}}}, "HSE06": {"moments_and_shares": "Hirshfeld's and Voronoi's, in our DFT code", "nearest_atoms_of_the_replaced_atom_Å": {"Se": [2.54, 2.54, 2.54, 2.54]}, "by_charge": {"+2": {"nearest_atoms_Å": {"Se": [2.48, 2.48, 2.49, 2.49]}, "guest_off_its_site_Å": 0.01, "largest_move_of_a_host_atom_Å": 0.12, "the_cell's_moment_μB": 1, "moment_on_the_guest_μB": 0.08, "highest_filled_orbital": {"eV": 0.47, "percent_on_the_guest": 13}, "lowest_empty_orbital": {"eV": 1.33, "percent_on_the_guest": 14}}, "+1": {"no_atom_moved_in_this_functional": true, "nearest_atoms_Å": {"Se": [2.58, 2.58, 2.59, 2.6]}, "guest_off_its_site_Å": 0.02, "largest_move_of_a_host_atom_Å": 0.08, "the_cell's_moment_μB": 0, "highest_filled_orbital": {"eV": 0.62, "percent_on_the_guest": 12}, "lowest_empty_orbital": {"eV": 3.1, "percent_on_the_guest": 40}}, "0": {"nearest_atoms_Å": {"Se": [2.53, 2.54, 2.63, 3.04]}, "guest_off_its_site_Å": 0.67, "largest_move_of_a_host_atom_Å": 0.22, "the_cell's_moment_μB": 1, "moment_on_the_guest_μB": 0.58, "highest_filled_orbital": {"eV": 1.23, "percent_on_the_guest": 44}, "lowest_empty_orbital": {"eV": 2.81, "percent_on_the_guest": 51}}, "-1": {"nearest_atoms_Å": {"Se": [2.54, 2.6, 2.7], "Mg": [2.87]}, "guest_off_its_site_Å": 0.89, "largest_move_of_a_host_atom_Å": 0.5, "the_cell's_moment_μB": 0, "highest_filled_orbital": {"eV": 1.78, "percent_on_the_guest": 48}, "lowest_empty_orbital": {"eV": 3.96, "percent_on_the_guest": 32}}}}, "DD-RSH-CAM": {"moments_and_shares": "Hirshfeld's and Voronoi's, in our DFT code", "nearest_atoms_of_the_replaced_atom_Å": {"Se": [2.54, 2.54, 2.54, 2.54]}, "by_charge": {"+3": {"nearest_atoms_Å": {"Se": [2.35, 2.35, 2.35, 2.36]}, "guest_off_its_site_Å": 0.01, "largest_move_of_a_host_atom_Å": 0.2, "the_cell's_moment_μB": 0, "highest_filled_orbital": {"eV": -0.39, "percent_on_the_guest": 0}, "lowest_empty_orbital": {"eV": 2.2, "percent_on_the_guest": 16}}, "+2": {"nearest_atoms_Å": {"Se": [2.46, 2.46, 2.47, 2.48]}, "guest_off_its_site_Å": 0.01, "largest_move_of_a_host_atom_Å": 0.12, "the_cell's_moment_μB": 1, "moment_on_the_guest_μB": 0.09, "highest_filled_orbital": {"eV": 0.65, "percent_on_the_guest": 14}, "lowest_empty_orbital": {"eV": 2.1, "percent_on_the_guest": 14}}, "+1": {"no_atom_moved_in_this_functional": true, "nearest_atoms_Å": {"Se": [2.57, 2.58, 2.58, 2.6]}, "guest_off_its_site_Å": 0.02, "largest_move_of_a_host_atom_Å": 0.08, "the_cell's_moment_μB": 0, "highest_filled_orbital": {"eV": 0.77, "percent_on_the_guest": 12}, "lowest_empty_orbital": {"eV": 3.81, "percent_on_the_guest": 40}}, "0": {"nearest_atoms_Å": {"Se": [2.53, 2.54, 2.63, 3.04]}, "guest_off_its_site_Å": 0.68, "largest_move_of_a_host_atom_Å": 0.22, "the_cell's_moment_μB": 1, "moment_on_the_guest_μB": 0.59, "highest_filled_orbital": {"eV": 1.3, "percent_on_the_guest": 44}, "lowest_empty_orbital": {"eV": 3.51, "percent_on_the_guest": 50}}, "-1": {"nearest_atoms_Å": {"Se": [2.53, 2.59, 2.69], "Mg": [2.88]}, "guest_off_its_site_Å": 0.9, "largest_move_of_a_host_atom_Å": 0.49, "the_cell's_moment_μB": 0, "highest_filled_orbital": {"eV": 1.93, "percent_on_the_guest": 48}, "lowest_empty_orbital": {"eV": 4.71, "percent_on_the_guest": 34}}}}}, "structure": {"host": {"relaxed_in": "r²SCAN+rVV10", "relaxed_by": "our DFT code", "cell": {"a": 4.081, "c": 5.816}, "sites": [["Mg", "1a", 0, 0, 0], ["Zn", "1c", 0.5, 0.5, 0.5], ["Se", "2g", 0, 0.5, 0.2628]], "starting_structure": "an ordered model of a disordered alloy, made by putting other elements into a structure from the Materials Project or the Crystallography Open Database and relaxing it with the learned potential PET-OMat"}, "defect_in_r²SCAN+rVV10": {"supercell_vectors_Å": [[-4.081, -8.161, -5.816], [4.081, -8.161, 5.816], [-8.161, 4.081, 5.816]], "the_16_nearest_atoms_from_the_guest_by_charge_Å": {"+2": [["Se", 2.0, 0.0, -1.5], ["Se", 0.0, -2.01, 1.5], ["Se", -2.01, 0.0, -1.51], ["Se", -0.01, 2.02, 1.52], ["Mg", -4.11, 0.02, 0.07], ["Mg", 4.11, -0.02, 0.05], ["Zn", 1.99, -2.14, -2.92], ["Mg", -0.01, -4.14, -0.05], ["Zn", 2.13, 1.99, 2.94], ["Zn", -1.99, 2.14, -2.93], ["Zn", -2.14, -2.01, 2.92], ["Mg", 0.0, 4.15, -0.04], ["Zn", 2.01, 2.15, -2.92], ["Zn", 2.14, -1.99, 2.94], ["Zn", -2.0, -2.14, -2.95], ["Zn", -2.13, 2.01, 2.95]], "+1": [["Se", 2.05, -0.01, -1.57], ["Se", -2.06, -0.01, -1.57], ["Se", -0.02, -2.08, 1.54], ["Se", -0.02, 2.09, 1.56], ["Mg", 4.08, -0.01, 0.03], ["Mg", -4.1, -0.01, 0.02], ["Mg", 0.0, 4.12, -0.03], ["Mg", -0.01, -4.12, -0.04], ["Zn", 2.07, 2.02, 2.93], ["Zn", 2.08, -2.03, 2.92], ["Zn", 2.03, 2.08, -2.95], ["Zn", -2.11, -2.04, 2.92], ["Zn", -2.02, 2.09, -2.95], ["Zn", -2.11, 2.03, 2.94], ["Zn", 2.02, -2.12, -2.95], ["Zn", -2.03, -2.11, -2.95]], "0": [["Se", -0.6, -2.16, 1.27], ["Se", -0.62, 2.16, 1.29], ["Se", 1.58, -0.04, -2.16], ["Se", -2.46, -0.02, -1.87], ["Mg", 3.42, -0.01, -0.4], ["Zn", 1.49, 2.07, 2.58], ["Zn", 1.51, -2.08, 2.58], ["Mg", -0.55, 4.09, -0.4], ["Mg", -0.57, -4.11, -0.4], ["Se", 3.46, 2.03, 1.12], ["Se", 1.48, 0.0, 3.9], ["Se", 3.48, -2.06, 1.12], ["Zn", 1.46, 2.06, -3.42], ["Zn", -2.72, -2.06, 2.55], ["Zn", -2.74, 2.06, 2.57], ["Zn", 1.44, -2.13, -3.43]], "-1": [["Se", -0.69, -2.15, 1.21], ["Se", -0.77, 2.12, 1.34], ["Se", 1.36, -0.14, -2.35], ["Mg", 2.84, -0.07, -0.28], ["Se", -2.75, -0.11, -2.06], ["Zn", 1.33, 2.03, 2.56], ["Zn", 1.35, -2.17, 2.56], ["Mg", -0.76, 3.93, -0.45], ["Se", 3.32, 2.01, 1.11], ["Se", 1.31, -0.07, 3.85], ["Se", 3.32, -2.16, 1.1], ["Mg", -0.78, -4.07, -0.48], ["Zn", 1.22, 1.96, -3.53], ["Zn", -2.85, -2.09, 2.43], ["Zn", 1.21, -2.21, -3.57], ["Zn", -2.94, 2.05, 2.53]]}}}, "notes": {"on all the methods": ["Charges from +3 to −1 were calculated, in a supercell of 48 atoms whose images lie 10.8 Å apart. There, at one mean-value k-point, away from Γ, VASP relaxed 56 defect structures with PBEsol, and then, with r²SCAN+rVV10, the best at each charge that the defect held. A relaxation stops, often at its first step in the second functional, once it is predicted to gain under 4 meV more in the first or 8 meV in the second (16 after its first step), and that gain is counted. One that runs out of steps may have up to 50 meV left. The size correction (after Kumagai and Oba) uses a static permittivity of 7.8 to 8.1 by axis. Of the structures in PBEsol, 36 began from random distortions, at charges of +3, +2, +1, 0 and −1. Where PBEsol left other forms near the best there, the lowest few were relaxed in r²SCAN+rVV10 too. Last, six in PBEsol began from the best structure of a nearby charge. That stage found no clearly lower state that is counted.", "Only the nearest neighbours are listed, so longer bonds may be left out.", "Every value leaves out spin–orbit coupling, which in r²SCAN+rVV10 narrows the host's gap by 0.12 eV (5%).", "The host was relaxed with its symmetry kept. On a coarser k-mesh that both codes took, VASP's gap with the supercell's PAW files differs from our DFT code's in HSE06 by −0.015 eV (−0.5%), and in DD-RSH-CAM by −0.023 eV (−0.6%).", "DD-RSH-CAM's share of exact exchange comes from the electronic permittivity in r²SCAN, and wasn't made self-consistent. Fitted to the screening in the random-phase approximation on r²SCAN's bands, its inverse range is 1.19 Å⁻¹.", "The search can still miss a lower structure. In 91 settled defects of a random sample, twelve further random starting structures at each charge that they held lowered the least energy at some Fermi level by over 0.1 eV in 11, in r²SCAN's first supercell. The median of those falls was 0.4 eV (17% of the gap), and the largest 1.9 eV. Counting unstable charges too, 27 of 424 states fell by over 0.1 eV. This record's values include no such further random structures.", "To scale any error here, 0.1 eV is 3.4% of this crystal's gap in HSE06. The tests and other runs of ours that the methods' notes cite mostly used earlier builds of the programs."], "on r²SCAN+rVV10": ["Aligned by the mean electrostatic potential, HSE06's valence-band top lies 0.35 eV below r²SCAN+rVV10's, and its conduction-band bottom 0.18 eV above r²SCAN+rVV10's, whose gap is 2.42 eV with the supercell's settings. Unless it is said below, a deep level stays put while those edges move, so its depth changes by that edge's shift.", "With r²SCAN+rVV10, VASP also relaxed the states that are stable or nearly so in a larger supercell, of 96 atoms whose images lie 14.2 Å apart, and corrected them likewise. That changed their energies by −0.06 eV at +3, −0.05 eV at +2, 0.00 eV at +1, +0.02 eV at 0 and +0.04 eV at −1. The results include those changes, while the structures and the relaxation that follows a capture are the first cell's. Any other charge takes the change of the nearest one that was repeated. Counting from the valence-band top, the first cell alone gave (+2/+1) at 0.31 eV; (+1/0) at 1.93 eV; (0/−1) at 2.46 eV.", "At a charge of +2, with one unpaired electron and 86% of the atoms' spin on four Se and one As, it has 4 Se at 2.51 Å, where Mg had 4 Se at 2.55 Å. At a charge of +1, it has 4 Se at 2.59 Å, where Mg had 4 Se at 2.55 Å. At a charge of 0, with one unpaired electron and 64% of the atoms' spin on one As, it has 4 Se at 2.58 to 3.09 Å, where Mg had 4 Se at 2.55 Å, and lies 0.7 Å off the site. At a charge of −1, it has 3 Se at 2.57 to 2.72 Å and 1 Mg at 2.85 Å, where Mg had 4 Se at 2.55 Å (of which 1 Se is now 3.43 Å away), and lies 0.9 Å off the site.", "These energies put the crystal 29 meV per atom above its competing phases of other formulas, which is within the functional's error, so it is taken as level with them, which narrows the chemical potentials' range or fixes them.", "At a charge of 0 the defect can capture a hole from the valence-band top, which frees 1.95 eV. The atoms then move, by 7.3 amu^½ Å in mass-weighted distance, and give 0.96 eV to phonons, so the emission peaks at 0.99 eV. Of that relaxation, 0.10 eV is the correction for the cell's size, mostly for the ions' polarisation beyond it. The motion and its forces are only those within the cell. By the forces that set off that motion, the phonons' mean energy is 14 meV, and so the Huang–Rhys factor is 69. That makes the band 0.27 eV wide at half its height in the cold, and 0.53 eV at 300 K. The two states' parabolas cross 0.26 eV up, which is the classical barrier to capture without light. Any error in HSE06's gap passes into these energies. Stiff modes rule the phonons' mean energy, so the Huang–Rhys factor is a lower bound. In our tests of an earlier version of this method in GaN, emission peaks were 0.15 to 0.9 eV too low, or 4 to 26% of its gap.", "With the Fermi level less than 0.27 eV above the valence-band top its energy is below zero, so it would form until it had pushed the Fermi level back.", "The size correction reaches 2.1 eV in the first supercell, so the energy at a charge of +3 is less sure. HSE06 often makes so wide a gap too narrow, by a few tenths of an eV or, in the widest, by over 2 eV, so levels may lie further from one edge or both than is given, and one just inside the true gap may be missed. The edges' error also passes into the formation energies of charged states, and of those with a shallow or localised carrier.", "The chemical potentials rest on energies at 0 K in r²SCAN+rVV10, by our DFT code, of the elements, the host and any competing phases, each relaxed within its symmetry and searched for lower magnetic states in small cells. Those phases were picked from lists of known and predicted crystals by earlier calculations and learned potentials' estimates, so one may have been missed. Unmeasured cells that seem to be only the host with a little of the guest weren't counted."], "on HSE06": ["Our DFT code then relaxed the perfect cell and five of the defect's structures in HSE06, on the same lattice but without dispersion forces. The perfect cell's atoms moved by up to 0.01 Å, which gained 0.00 eV, and the defect's structures were given the same moves beforehand. The valence-band top and the gap of 2.94 eV are HSE06's by our DFT code for the crystal's own cell, whose atoms were relaxed likewise, but on a k-mesh and with its symmetry kept. That hardly changed the gap.", "At each structure's end our DFT code searched for a lower electronic state, with the net spin free. The atoms were held in that search, so it can miss a state that is lower only once they have moved. For the states that count it found none more than 0.03 eV lower.", "With r²SCAN+rVV10, VASP also relaxed the states that are stable or nearly so in a larger supercell, of 96 atoms whose images lie 14.2 Å apart, and corrected them likewise. That changed their energies by −0.06 eV at +3, −0.05 eV at +2, 0.00 eV at +1, +0.02 eV at 0 and +0.04 eV at −1. HSE06 wasn't run in that cell, and its energies at those charges are given the same changes. Any other charge takes the change of the nearest one that was repeated.", "As the Fermi level rises through the gap, the defect's charge goes from +2 to +1, then 0, then −1. (+2/+1) lies 0.45 eV above the valence-band top and 2.49 eV below the conduction-band bottom. (+1/0) lies 1.99 eV above the valence-band top and 0.95 eV below the conduction-band bottom. (0/−1) lies 2.45 eV above the valence-band top and 0.49 eV below the conduction-band bottom.", "Counting from the valence-band top, the study from r²SCAN+rVV10's energies, in the same gap, has (+2/+1) at 0.36 eV; (+1/0) at 1.95 eV; (0/−1) at 2.48 eV.", "At a charge of +2, with one unpaired electron and 80% of the atoms' spin on four Se and one As, it has 4 Se at 2.49 Å, where Mg had 4 Se at 2.55 Å. At a charge of +1, it has 4 Se at 2.59 Å, where Mg had 4 Se at 2.55 Å. At a charge of 0, with one unpaired electron and 58% of the atoms' spin on one As, it has 4 Se at 2.53 to 3.04 Å, where Mg had 4 Se at 2.55 Å, and lies 0.7 Å off the site. At a charge of −1, it has 3 Se at 2.54 to 2.70 Å and 1 Mg at 2.87 Å, where Mg had 4 Se at 2.55 Å (of which 1 Se is now 3.39 Å away), and lies 0.9 Å off the site.", "The defect's own relaxation in HSE06 gained 0.01 eV at +3, 0.01 eV at +2, 0.00 eV at +1, 0.01 eV at 0 and 0.01 eV at −1.", "At a charge of 0 the defect can capture a hole from the valence-band top, which frees 1.99 eV. The atoms then move, by 6.9 amu^½ Å in mass-weighted distance, and give 0.99 eV to phonons, so the emission peaks at 1.00 eV. Of that relaxation, 0.11 eV is the correction for the cell's size, mostly for the ions' polarisation beyond it. The motion and its forces are only those within the cell. By the forces that set off that motion, the phonons' mean energy is 16 meV, and so the Huang–Rhys factor is 63. That makes the band 0.29 eV wide at half its height in the cold, and 0.54 eV at 300 K. The two states' parabolas cross 0.25 eV up, which is the classical barrier to capture without light. Any error in HSE06's gap passes into these energies. Stiff modes rule the phonons' mean energy, so the Huang–Rhys factor is a lower bound. This hybrid's light, as it's calculated here, wasn't checked against measurement.", "HSE06 often makes so wide a gap too narrow, by a few tenths of an eV or, in the widest, by over 2 eV, so levels may lie further from one edge or both than is given, and one just inside the true gap may be missed."], "on DD-RSH-CAM": ["Our DFT code then relaxed the perfect cell and five of the defect's structures in DD-RSH-CAM, on the same lattice but without dispersion forces. The perfect cell's atoms moved by up to 0.02 Å, which gained 0.04 eV, and the defect's structures were given the same moves beforehand. The valence-band top and the gap of 3.75 eV are DD-RSH-CAM's by our DFT code for the crystal's own cell, whose atoms were relaxed likewise, but on a k-mesh and with its symmetry kept. That widened the gap by 0.01 eV. DD-RSH-CAM's share of exact exchange falls from 100% at short range to 19% at long range, which is the inverse of the crystal's electronic permittivity, and is half way between at 0.4 Å.", "At each structure's end our DFT code searched for a lower electronic state, with the net spin free. The atoms were held in that search, so it can miss a state that is lower only once they have moved. For the states that count it found none more than 0.03 eV lower.", "With r²SCAN+rVV10, VASP also relaxed the states that are stable or nearly so in a larger supercell, of 96 atoms whose images lie 14.2 Å apart, and corrected them likewise. That changed their energies by −0.06 eV at +3, −0.05 eV at +2, 0.00 eV at +1, +0.02 eV at 0 and +0.04 eV at −1. DD-RSH-CAM wasn't run in that cell, and its energies at those charges are given the same changes. Any other charge takes the change of the nearest one that was repeated.", "As the Fermi level rises through the gap, the defect's charge goes from +3 to +2, then +1, then 0, then −1. (+3/+2) lies 0.46 eV above the valence-band top and 3.30 eV below the conduction-band bottom. (+2/+1) lies 0.90 eV above the valence-band top and 2.85 eV below the conduction-band bottom. (+1/0) lies 2.38 eV above the valence-band top and 1.37 eV below the conduction-band bottom. (0/−1) lies 2.89 eV above the valence-band top and 0.86 eV below the conduction-band bottom.", "Counting from the valence-band top, the study from r²SCAN+rVV10's energies, in HSE06's gap of 2.9 eV, has (+2/+1) at 0.36 eV; (+1/0) at 1.95 eV; (0/−1) at 2.48 eV. That puts (+2/+1) 2.58 eV, (+1/0) 0.99 eV and (0/−1) 0.46 eV below HSE06's conduction-band bottom.", "At a charge of +3, it has 4 Se at 2.35 Å, where Mg had 4 Se at 2.54 Å. At a charge of +2, with one unpaired electron and 82% of the atoms' spin on four Se and one As, it has 4 Se at 2.47 Å, where Mg had 4 Se at 2.54 Å. At a charge of +1, it has 4 Se at 2.58 Å, where Mg had 4 Se at 2.54 Å. At a charge of 0, with one unpaired electron and 59% of the atoms' spin on one As, it has 4 Se at 2.53 to 3.04 Å, where Mg had 4 Se at 2.54 Å, and lies 0.7 Å off the site. At a charge of −1, it has 3 Se at 2.53 to 2.69 Å and 1 Mg at 2.88 Å, where Mg had 4 Se at 2.54 Å (of which 1 Se is now 3.40 Å away), and lies 0.9 Å off the site.", "The defect's own relaxation in DD-RSH-CAM gained 0.03 eV at +3, 0.02 eV at +2, 0.00 eV at +1, 0.01 eV at 0 and 0.01 eV at −1.", "At a charge of 0 the defect can capture a hole from the valence-band top, which frees 2.38 eV. The atoms then move, by 7.0 amu^½ Å in mass-weighted distance, and give 1.04 eV to phonons, so the emission peaks at 1.34 eV. Of that relaxation, 0.11 eV is the correction for the cell's size, mostly for the ions' polarisation beyond it. The motion and its forces are only those within the cell. By the forces that set off that motion, the phonons' mean energy is 16 meV, and so the Huang–Rhys factor is 65. That makes the band 0.30 eV wide at half its height in the cold, and 0.55 eV at 300 K. The two states' parabolas cross 0.43 eV up, which is the classical barrier to capture without light. Any error in DD-RSH-CAM's gap passes into these energies. Stiff modes rule the phonons' mean energy, so the Huang–Rhys factor is a lower bound. This hybrid's light, as it's calculated here, wasn't checked against measurement."]}, "run_times": ["HSE06 single point, with a search for lower states, in our DFT code, 2 runs (48 atoms): 80 to 129 s each on 8 vCPUs (AMD EPYC).", "HSE06 relaxation, with a search for lower states, in our DFT code, 6 runs (48 atoms): 86 to 482 s each on 8 vCPUs (AMD EPYC, Intel Xeon).", "HSE06 band edges of the host in our DFT code (4 atoms): 5 s on 16 vCPUs (AMD EPYC).", "HSE06 relaxation of the host's own cell in our DFT code (4 atoms): 27 s on 8 vCPUs (Intel Xeon).", "HSE06 band edges of the host in our DFT code (4 atoms): 19 s on 8 vCPUs (Intel Xeon).", "DD-RSH-CAM single point, with a search for lower states, in our DFT code, 2 runs (48 atoms): 90 to 221 s each on 8 vCPUs (AMD EPYC).", "DD-RSH-CAM relaxation, with a search for lower states, in our DFT code, 6 runs (48 atoms): 173 to 929 s each on 8 vCPUs (AMD EPYC, Intel Xeon).", "DD-RSH-CAM band edges of the host in our DFT code (4 atoms): 6 s on 16 vCPUs (AMD EPYC).", "DD-RSH-CAM relaxation of the host's own cell in our DFT code (4 atoms): 16 s on 8 vCPUs (Intel Xeon).", "DD-RSH-CAM band edges of the host in our DFT code (4 atoms): 14 s on 8 vCPUs (Intel Xeon).", "HSE06 single point of a reference in our DFT code, 2 runs (2 atoms): 17 to 28 s each on 8 vCPUs (AMD EPYC).", "r²SCAN+rVV10 single point, with a search for lower states, in our DFT code, 5 runs (48 atoms): 41 to 104 s each on 8 vCPUs (AMD EPYC).", "r²SCAN+rVV10 single point of a reference in our DFT code, 2 runs (2 atoms): 5 to 7 s each on 8 vCPUs (Intel Xeon).", "G₀W₀ of the host in our DFT code (4 atoms): 22 s on 16 vCPUs (Intel Xeon).", "G₀W₀ of a doped supercell in our DFT code, 2 runs (48 atoms): 280 to 359 s each on 16 vCPUs (Intel Xeon)."]}